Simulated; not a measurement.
{"formula": "CeNpS4", "space_group": "P4/mmm", "property": "effective masses", "method": {"name": "r²SCAN without spin–orbit coupling or phonons, as the bare bands' conductivity masses, averaged over each edge's carriers at 300 K", "program": "The DFT code and BoltzTraP2 26.3.1", "known_error": "We have no test on magnets or on bands as narrow as its electrons', whose masses depend strongly on the functional, and whose real carriers often hop as small polarons."}, "notes": ["A carrier's mass is the harmonic mean over directions.", "The distance to the next band is the least at one k-point, among the states within 0.1 eV of the edge.", "The moments are held in their order, which a real crystal may have lost at 300 K. Another order, even of nearly the same energy, can halve or double a heavy mass.", "In reality an actinide's 5f bands are much changed by spin–orbit coupling and by correlation, which are left out, so the figures for any edge that is made of them are only a rough guide.", "The remaining notes are on the crystal's structure and ground state.", "r²SCAN leaves the 4f electron of trivalent Ce at the Fermi level, which can make an insulator a metal. A partly filled 4f shell has several states in r²SCAN, and a calculation can end in one that is up to 0.1 eV per atom above the lowest.", "A partly filled 5f shell has several states in r²SCAN, and a calculation can end in one that is up to 0.1 eV per atom above the lowest, with another gap and another ranking of the magnetic orders.", "The ground state's moments on neptunium are the spins alone, without the orbital moments that spin–orbit coupling brings. The real moments on neptunium, and their order, may be quite different, or they may vanish.", "r²SCAN puts the filled 5f levels of neptunium too high and the empty ones too low, so the real gap may be much wider than r²SCAN's.", "With spin–orbit coupling a gap in r²SCAN is usually too narrow, so it needn't be nearer the real one than the gap without.", "r²SCAN can choose the wrong magnetic order, or give one to a crystal that really has none."], "caution": "Some of these results are doubtful; see the notes after them.", "values": {"electron_mass_mₑ": 16, "electron_masses_by_direction_mₑ": {"in the ab plane": 13, "along c": 34}, "electron_density_of_states_mass_mₑ": 17, "effective_density_of_conduction_states_at_300_K_per_cm3": 1.8e+21, "distance_to_the_next_conduction_band_of_its_spin_eV": 0.0, "hole_mass_mₑ": 2.6, "hole_masses_by_direction_mₑ": {"in the ab plane": 2.4, "along c": 3.1}, "hole_density_of_states_mass_mₑ": 3.9, "effective_density_of_valence_states_at_300_K_per_cm3": 2e+20, "distance_to_the_next_valence_band_of_its_spin_eV": 0.02}, "structure": {"cell": {"a": 4.613, "c": 6.532}, "sites": [["Ce", "1a", 0, 0, 0], ["Np", "1d", 0.5, 0.5, 0.5], ["S", "4i", 0, 0.5, 0.2538]], "relaxed_in": "r²SCAN", "starting_structure": "a calculated one from the Alexandria database"}, "ground_state": {"method": "r²SCAN", "program": "dft", "energy_above_hull_meV_per_atom": 49, "magnetic_order": "antiferromagnetic", "kind_of_order_is_decided_in_this_method": false}, "notes_on_the_results": {"notes": ["The gap of these bands, 0.92 eV, is well under HSE06's, 1.64, so their edges may be other states than the real ones, or have other shapes.", "The conduction band may be cerium's 4f, which r²SCAN misplaces.", "The magnetic cell is twice as large as the crystal's primitive cell. That folds the bands, so the next band can be the same one, brought from another wavevector.", "The remaining notes are on the crystal's structure and ground state.", "The magnetic order is undecided, since the lowest states are too close to rank with confidence.", "The gap depends on the order: in r²SCAN and on the same k-points, another state, with a net moment of 3.0 μB per formula unit, has a gap that is 0.09 eV narrower.", "Its Ce comes out tetravalent, with no moment, which is doubtful in a compound without N, O, F or Cl: in our tests Ce was trivalent in all 30 such compounds that had a gap and a measured structure, though most of their formulas ask for that. So the real crystal, if it exists, may have moments on Ce, and then a narrower gap or none, whatever the method's usual error."]}, "run_times": {"this_property": ["r²SCAN single point with band energies, 6 runs (12 atoms, 128 k-points, spin-polarised): from 8 s (bands at 30 k-points) to 48 s (bands at 205 k-points) on 16 vCPUs, summing to 2.3 min.", "BoltzTraP2, band interpolation and Boltzmann transport (12 atoms, 46 bands, 395 irreducible k-points): 30 s on 4 vCPUs (Intel Xeon).", "Together these used 39 vCPU-minutes."]}}